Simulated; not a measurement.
{"formula": "Zn2InGaCl6", "space_group": "C2/c", "property": "relaxed structure and formation energy", "method": {"name": "r²SCAN+rVV10", "program": "dft"}, "notes": ["The hull is built from a list of measured and predicted phases of these elements, in the same method. Most of those were relaxed by a learned potential and then loosely by DFT, which in a few left the potential's cell as it was.", "A label such as Cl1 counts that element's sites, in the structure's order.", "The formation energy is relative to hcp Zn, fcc In, α-Ga and Cl₂ molecules.", "Our list of phases has no other structure of this formula, so none was compared.", "The gap of a halide in r²SCAN+rVV10 is typically 25 to 35% too narrow, by our tests."], "caution": "Some of these results are doubtful; see the notes after them.", "structure": {"cell": {"a": 14.514, "b": 11.815, "c": 5.777, "beta": 91.27}, "sites": [["Zn", "8f", 0.252, 0.0914, 0.1453], ["In", "4e", 0, 0.3738, 0.25], ["Ga", "4e", 0, 0.8737, 0.25], ["Cl", "8f", 0.1109, 0.3387, 0.7441], ["Cl", "8f", 0.1092, 0.1392, 0.2371], ["Cl", "8f", 0.2595, 0.0983, 0.7461]], "relaxed_in": "r²SCAN+rVV10", "before_relaxation": {"source": "a calculated one from the Alexandria database", "space_group": "C2/c", "cell": {"a": 13.698, "b": 13.378, "c": 6.791, "beta": 98.53}, "sites": [["Zn", "8f", 0.2103, 0.085, 0.2758], ["In", "4e", 0, 0.3963, 0.25], ["Ga", "4e", 0, 0.7943, 0.25], ["Cl", "8f", 0.1234, 0.3976, 0.6883], ["Cl", "8f", 0.1282, 0.2194, 0.138], ["Cl", "8f", 0.1595, 0.0587, 0.5894]]}}, "values": {"formation_energy_eV_per_atom": -1.183, "energy_above_hull_meV_per_atom": 70, "cohesive_energy_eV_per_atom": 2.87, "band_gap_eV": 3.65, "gap_is_direct": false, "least_direct_gap_eV": 3.72, "density_g_per_cm3": 3.54, "volume_Å3_per_atom": 24.76, "magnetic_order": "none", "dimensions_of_bonding": 3, "is_polar": false, "nearest_neighbours_Å": {"Zn–Cl": 2.22, "Ga–Cl": 2.98, "In–Cl": 3.2}, "neighbours": {"Zn": "4 Cl at 2.22 to 2.32 Å [ZnCl₄ tetrahedron, angles 102 to 132°]", "In": "10 Cl at 3.20 to 3.76 Å", "Ga": "8 Cl at 2.98 to 3.52 Å [2 more Cl at 3.78 Å]", "Cl1": "1 Zn at 2.23 Å, 1 Ga at 2.98 Å and 3 In (1 at 3.27, 1 at 3.39 and 1 at 3.76 Å)", "Cl2": "1 Zn at 2.22 Å, 1 In at 3.20 Å and 3 Ga (1 at 3.20, 1 at 3.40 and 1 at 3.52 Å)", "Cl3": "2 Zn at 2.31 and 2.32 Å (102° apart) and 1 In at 3.51 Å"}, "shortest_distances_of_other_pairs_Å": {"Zn–Zn": 3.61}, "lowest_mixture_of_other_formulas": [{"formula": "ZnCl2", "space_group": "P4_2/nmc", "share_of_atoms": 0.6, "formation_energy_eV_per_atom": -1.424, "structure_is_from": "the Materials Project"}, {"formula": "In7Cl9", "space_group": "Pa-3", "share_of_atoms": 0.168, "formation_energy_eV_per_atom": -1.137, "structure_is_from": "the Materials Project"}, {"formula": "InGaCl4", "space_group": "P2/c", "share_of_atoms": 0.158, "formation_energy_eV_per_atom": -1.314, "structure_is_by_analogy": true}, {"formula": "Ga", "share_of_atoms": 0.074}], "energy_above_that_mixture_meV_per_atom": 70}, "notes_on_the_results": {"notes": ["DFT reaches this structure both by itself and after a learned potential has taken the relaxation's first steps. No distortion of lower symmetry was looked for, except any that an order of spins or orbitals brings, so the crystal may be unstable against one.", "The crystal's relaxation moved far from the starting structure.", "Through its 4 Cl, Zn shares edges with 2 In, and corners with 2 Zn (Zn–Cl–Zn 102°), 2 In and 4 Ga. Through its 10 Cl, In shares faces with 2 In and 2 Ga, edges with 4 Zn, 2 In and 2 Ga, and corners with 4 Zn. Through its 8 Cl, Ga shares faces with 2 In and 2 Ga, edges with 2 In and 2 Ga, and corners with 8 Zn.", "No moments survive from a start with parallel spins.", "The band gap is indirect, from a point near k = (0.67, 0, 0.39) to the zone-boundary point k = (1, 0, 0). The least direct gap lies at a point near k = (0.84, 0, 0.41). Here k is in the reciprocal axes of the conventional cell."], "on_the_method": {"known_error": "On compounds with a large volume per atom in our tests, it missed measured formation enthalpies by 0.06 eV per atom and volumes by 1.7% on average. Its competing phases and elements may have used any of our builds. Put on one zero, their energies agreed within 0.13 meV per atom in nine of ten, but about one magnetic run in fifty ended in another state."}}, "run_times": {"relaxation_and_ground_state": ["The learned potential PET-MAD, first guess at the structure, which DFT may not use (20 atoms): 19 s on 4 vCPUs (Intel Xeon).", "r²SCAN+rVV10 single point, 2 runs (20 atoms, 16 k-points, spin-polarised): 11 to 12 s each on 16 vCPUs (Intel Xeon).", "r²SCAN+rVV10 relaxation, 5 runs (20 atoms): from 8 s (24 k-points, 2 steps) to 18 s (12 k-points, 11 steps) on 16 vCPUs, summing to 69 s.", "r²SCAN+rVV10 single point with band energies, 3 runs (20 atoms, 24 k-points): from 12 s (bands at 30 k-points) to 27 s (bands at 64 k-points) on 16 vCPUs (Intel Xeon), summing to 56 s.", "Together these used 41 vCPU-minutes."]}}